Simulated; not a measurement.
{"formula": "Ca2YRuO6", "space_group": "P2_1/c", "property": "dielectric response", "method": {"name": "r²SCAN finite displacements for the vibrations and the Born charges, by forces and Berry phases, and HSE06 perturbation theory for the electronic permittivity, at 0 K, in its magnetic order and averaged over that order's domains", "program": "dft", "known_error": "In our tests of this method on magnetic insulators in which HSE06 gave a value, most of them with a U, the electronic permittivity was typically 5% from the measured one (12 crystals, whose mean errors reached 10%), and the static one typically 7% (15, many measured at room temperature, whose mean errors reached 21%), but no tested crystal had a moment on a 4d or 5d metal."}, "notes": ["Perturbation theory here doesn't take r²SCAN with spin, so the electronic permittivity is HSE06's, on the same structure.", "The indices and the reflectance, at normal incidence, hold well below the gap and above the vibrations, and the polarisability is by Clausius and Mossotti's relation. A single permittivity is a mean over directions, and the single index and the reflectance follow from the mean electronic permittivity. The principal indices are listed lowest first, and the birefringence is their spread.", "Tensors have x along a and y in the plane of a and b, and a Born tensor is that of the atom at its site's listed position, with a row for each direction of the field. An element's sites are numbered in the structure's order.", "The listed frequencies are harmonic, at Γ and transverse, with each degenerate set given once. Stability away from Γ wasn't calculated.", "The remaining notes are on the crystal's structure and ground state.", "r²SCAN can choose the wrong magnetic order, or give one to a crystal that really has none."], "caution": "Some of these results are doubtful; see the notes after them.", "structure": {"cell": {"a": 5.54, "b": 5.765, "c": 9.664, "beta": 124.46}, "sites": [["Ca", "4e", 0.2653, 0.0569, 0.7486], ["Y", "2a", 0, 0, 0], ["Ru", "2d", 0.5, 0, 0.5], ["O", "4e", 0.159, 0.0442, 0.2686], ["O", "4e", 0.269, 0.6851, 0.0539], ["O", "4e", 0.3838, 0.2178, 0.0624]], "relaxed_in": "r²SCAN", "starting_structure": "a calculated one from the Alexandria database"}, "values": {"static_permittivity": 22.4, "electronic_permittivity": 4.81, "ionic_permittivity": 17.6, "refractive_index": 2.19, "principal_refractive_indices": [2.169, 2.195, 2.216], "birefringence": 0.047, "reflectance_below_the_gap": 0.14, "electronic_polarisability_Å3_per_formula_unit": 17.0, "static_permittivity_tensor": [[20.3, 0, 0.8], [0, 20.3, 0], [0.8, 0, 26.7]], "electronic_permittivity_tensor": [[4.77, 0, -0.06], [0, 4.91, 0], [-0.06, 0, 4.75]], "born_charges_e": [{"site": "Ca", "mean": 2.43, "tensor": [[2.46, -0.12, -0.17], [-0.24, 2.45, 0.11], [0.08, 0.29, 2.36]]}, {"site": "Y", "mean": 4.94, "tensor": [[4.84, -0.64, 0.93], [0.51, 5.14, 0.06], [-0.77, 0.39, 4.85]]}, {"site": "Ru", "mean": 6.12, "tensor": [[6.11, -0.38, -0.46], [0.1, 6.19, -0.09], [0.22, -0.11, 6.07]]}, {"site": "O1", "mean": -2.65, "tensor": [[-1.94, -0.01, -0.53], [-0.15, -1.63, 0.25], [-0.46, 0.19, -4.38]]}, {"site": "O2", "mean": -2.65, "tensor": [[-3.34, 1.42, 0.25], [1.36, -2.91, -0.14], [0.35, -0.13, -1.7]]}, {"site": "O3", "mean": -2.66, "tensor": [[-2.66, -1.31, 0.23], [-1.39, -3.58, 0.43], [0.31, 0.5, -1.74]]}], "infrared_active_frequencies_cm-1": [101, 107, 127, 145, 147, 164, 167, 198, 199, 218, 221, 228, 239, 244, 274, 277, 299, 302, 315, 344, 361, 371, 377, 393, 420, 423, 439, 497, 509, 517, 533, 542, 558], "permittivity_that_each_adds": [0.0, 1.93, 0.18, 0.61, 0.13, 1.09, 0.02, 1.11, 1.12, 2.03, 0.0, 1.82, 0.16, 0.99, 0.06, 0.06, 0.24, 0.04, 0.01, 0.22, 0.82, 0.23, 0.78, 1.01, 0.13, 0.04, 0.01, 0.59, 0.93, 0.57, 0.12, 0.57, 0.0], "other_optical_frequencies_cm-1": [142, 147, 152, 184, 189, 215, 218, 249, 251, 254, 300, 305, 366, 380, 415, 422, 422, 451, 549, 564, 571, 671, 725, 738], "highest_polar_longitudinal_frequency_cm-1": 741}, "ground_state": {"method": "r²SCAN", "program": "dft", "energy_above_hull_meV_per_atom": 8, "magnetic_order": "antiferromagnetic"}, "notes_on_the_results": {"notes": ["Of the 17.6 that the ions add to the mean permittivity, 2.03 comes from the vibration at 218 cm⁻¹ (kinetic energy 61% Y, 22% O and 12% Ru), 1.93 from that at 107 cm⁻¹ (33% O, 32% Y and 25% Ru) and 1.82 from that at 228 cm⁻¹ (64% Y and 21% O). The polar vibrations' mean frequency, weighted by what each adds and taken over inverse squares, is 198 cm⁻¹.", "The lowest optical vibration's kinetic energy is 28% O, 28% Ru, 26% Y and 18% Ca, and the highest one's 100% O.", "Where the gap without exact exchange is narrow or closed, as it is here, HSE06's electronic permittivity can be far off.", "The structure's symmetry forbids piezoelectricity.", "For comparison, the crystal was relaxed again and calculated wholly in PBEsol, with a U of 3.5 eV on Ru. Its volume there is 1.4% smaller. Its gap on the k-mesh is then 1.22 eV. That gives a mean electronic permittivity of 5.99 and a static one of 23.5, with the lowest vibration at 98 cm⁻¹. That relaxation, and any run in PBEsol with phonons or Berry phases, count in this record's times, but not in its values.", "The remaining notes are on the crystal's structure and ground state.", "Without a U, the gap in r²SCAN of a compound with moments on an open d shell can be several times too narrow.", "The ground state leaves out spin–orbit coupling, which is strong on Ru, and can change or remove the moments, and with them the order and any gap."]}, "run_times": {"this_property": ["r²SCAN finite-difference Γ-point phonons with their ground state (40 atoms, 48 k-points, spin-polarised): 1.8 h on 16 vCPUs (Intel Xeon).", "r²SCAN single point with Berry-phase polarisation, 61 runs (40 atoms, 5×5×5 k-mesh, spin-polarised): 96 s to 6.1 min each on 16 vCPUs, summing to 3.5 h.", "HSE06 single point (40 atoms, 16 k-points, spin-polarised): 3.3 min on 16 vCPUs (Intel Xeon).", "HSE06 DFPT permittivity and Born charges with their ground state (40 atoms, 16 k-points, further k-points of its own for the field's response, spin-polarised): 49 min on 32 vCPUs (Intel Xeon).", "PBEsol+U single point, 2 runs (40 atoms, spin-polarised): 20 s (16 k-points) and 62 s (90 k-points) on 16 vCPUs (Intel Xeon).", "PBEsol+U relaxation (40 atoms, 16 k-points, spin-polarised, 5 steps): 19 s on 16 vCPUs (Intel Xeon).", "PBEsol+U single point with band energies, 2 runs (40 atoms, 90 k-points, spin-polarised): 45 s (bands at 34 k-points) and 75 s (bands at 93 k-points) on 16 vCPUs (AMD EPYC).", "PBEsol+U DFPT Γ-point phonons, permittivity and Born charges with their ground state (40 atoms, 48 k-points, further k-points of its own for the field's response, spin-polarised): 16 min on 16 vCPUs (Intel Xeon).", "Together these used 117 vCPU-hours."]}}